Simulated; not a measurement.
{"step": "Mo(NH)Br* + H* → Mo(NH)* + HBr*", "face": "β-Mo₂N(001)", "about": "Part of a network of reactions for the thermal atomic layer deposition of Mo2N on itself. The slab was cut from the crystal at rev-vdW-DF2's lattice (a = 4.244, c = 7.987 Å), and is 10.3 Å thick, with its lowest 67% of atoms held and Mo and N outermost. In rev-vdW-DF2 it had the lowest surface energy of 12 endings with the film's own formula, of 8 low-index faces that aren't polar, each in its smallest cell. In rev-vdW-DF2's tests of this slab with Cl, CO and an adatom, a finer k-mesh than the energies' moved an energy of adsorption by up to 0.03 eV (1.3%), a wider cell (where the site was the same) by 0.01 eV (0.4%), and more held layers by 0.01 eV (0.6%), where the percentages are of those energies' mean size. In rev-vdW-DF2 3.5% of the bulk crystal's phonon modes are imaginary, down to 125i cm⁻¹, so it may distort, though this slab didn't. By that functional's static energies this ending would take up more N wherever the film is stable, so a lone fragment here binds to a face that would probably be partly covered. Vibrations are taken on a rigid slab, so by the reduced mass the stretch of a bond to one of its N, other than H's, can be a quarter or more too low. The film is taken to be this form of the crystal, though it may grow in another, or be amorphous.", "method": "Plane-wave PAW DFT in our DFT code. rev-vdW-DF2 made the structures and vibrations, from starts that learned potentials proposed, and r²SCAN+rVV10, optB88-vdW and RPBE are single points on those structures. optB88-vdW is close kin to rev-vdW-DF2, so their agreement shows little, and RPBE has no dispersion, so it binds large fragments too weakly. A star marks what is adsorbed. Each fragment is alone in its cell on a clean face, where a film that grows is crowded and rough. Energies are electronic, with no zero-point energy unless they say so. The slab is Mo72N36, with its lowest 72 atoms held, in a cell of 1.08 nm² by 30 Å, with a dipole correction. Its k-mesh is 2×2 shifted for structures and 3×3 shifted for energies, which are extrapolated from a Gaussian smearing of 0.2 eV. Each energy had a search for lower electronic states. rev-vdW-DF2's also tested for a magnet, and the other methods have spin only where it found one. Wavenumbers are with the slab held still, so by the reduced mass the stretch of a bond to one of its atoms is too low, by up to about half where that atom is much the lighter. Reactants and products are each at their lowest found, and apart, from runs that aren't among those timed here. Atoms count as bonded within 1.22 times the sum of their covalent radii plus 0.1 Å, and hollows of different stacking aren't told apart.", "search": "The learned potential PET-MAD began 36 scans and 80 guesses with the bonds half made, and refined the lowest. DFT tried 1 of the lowest paths, and a lower one may exist. Moves between sites and conformers are taken to be faster than the step. One calculator jumped between all these structures, which is the likely cause of any warning on its trajectory's energy.", "known_errors": ["Against 15 barriers of small molecules on Ru, Rh, Ir and NiAl, derived from measurements (three are those of functionals that match molecular beams, one of them RPBE), the mean absolute error was 0.41 eV (46% of the mean size) in rev-vdW-DF2, 0.50 (55%) in r²SCAN+rVV10, 0.35 (39%) in optB88-vdW and 0.16 (18%) in RPBE. On average rev-vdW-DF2 put the 7 from the gas 0.56 eV (77%) too low, the 5 splittings on the surface 0.29 eV (31%) too low and the 3 recombinations 0.28 eV (22%) too high. In rev-vdW-DF2, 29 differences between them of over 0.2 eV (0.87 on average) were 58% off, and 86% had the right sign. So rev-vdW-DF2 missed our pass mark (0.2 eV and 25%, with differences under 50% off and 85% right in sign). RPBE met it. Trends between faces are barely tested. No measured case had a halogen, a precursor or a large ligand, or was on Mo or a silicide.", "In all 26 whole reactions that were checked against tabulated enthalpies (of metal halides, carbonyls and RuO₄), all four methods put the way from the gaseous precursor to the film too far uphill, by a mean 1.6 to 1.9 eV a molecule (47% to 57% of the mean size). Their spread doesn't show this error, and how it's shared among the steps is unknown.", "A random 162 steps were searched again on PET-MAD alone, about three times as hard and from another seed. In rev-vdW-DF2 its top was over 0.1 eV lower (about 14% of a typical barrier) in 24, and that much higher in 11. Only 10 of the lower ones were converged saddles that lead to the products, and those were at most 0.5 eV lower.", "As a test of the program alone, VASP made r²SCAN+rVV10 single points on the same structures for 1099 steps of smaller fragments without spin. Its barriers differed from our DFT code's by a mean 0.004 eV (0.6% of their mean size), and by at most 0.03."], "outcome": "On the lowest proposed path DFT couldn't converge this step's saddle, so the barrier is only an estimate, which may be too high or too low. The top is no stationary point: DFT relaxed it with its reacting coordinates held where PET-MAD's path was highest, and with springs on any other bond within the adsorbate that was about to part. Its distances from the slab were held too, as a first relaxation slid away from that point or was otherwise unsound. ", "reaction_energy_eV": {"rev-vdW-DF2": 2.84, "r²SCAN+rVV10": 3.06, "optB88-vdW": 2.79, "RPBE": 2.73, "range": "0.33 eV, 12% of their mean size (0.27 eV without RPBE)", "signs": "agree"}, "in_rev-vdW-DF2": {"apart": {"Mo(NH)Br*": "Mo to 4 Mo; Br to 1 Mo; N to 1 Mo", "H*": "H to 4 Mo", "Mo(NH)*": "Mo to 4 Mo; N to 1 Mo", "HBr*": "Br to 1 Mo"}, "at_the_top": {"bonds_to_the_slab_Å": {"Mo1–Mo(s)": [2.54, 2.64, 2.65, 2.74], "Br2–Mo(s)": [2.94, 2.98], "N3–Mo(s)": [2.05]}, "own_bonds_Å": {"Mo1–N3": 1.9, "N3–H4": 1.03, "Br2–H5": 1.52}, "bader_charge_e": -0.69, "bader_charges_e": {"Mo1": 0.45, "Br2": -0.33, "N3": -1.16, "H4": 0.37, "H5": -0.02}, "work_function_eV": {"clean": 4.15, "with_it": 3.98}, "d_band_centre_of_the_bonded_atoms_when_clean_eV": -0.3, "largest_move_of_a_slab_atom_Å": 0.16, "wavenumbers_cm-1": "619i 381i 42 85 92 100 132 168 176 380 405 596 680 1324 3351"}}, "notes": ["In rev-vdW-DF2, r²SCAN+rVV10 the top lies below the reactants or the products, so the barrier is only the rise to the higher of those."], "doubts": ["Some of these results are doubtful; see the notes after them."], "notes_on_the_results": {"doubts": ["Mo(NH)* had the program's warning on its electronic state: density in vacuum."]}, "run_times": ["a search for a fragment's poses with the learned potential PET-MAD (112 atoms): 797 s on 16 vCPUs (Intel Xeon).", "a search for a step's saddles with the learned potential PET-MAD (113 atoms): 2,148 s on 16 vCPUs (AMD EPYC).", "rev-vdW-DF2 search for a saddle and its ends in our DFT code, with the learned potential PET-MAD choosing the steps (113 atoms): 1,085 s on 16 vCPUs (AMD EPYC).", "rev-vdW-DF2 relaxation of a slab in our DFT code (108 atoms): 56 s on 16 vCPUs (AMD EPYC).", "rev-vdW-DF2 single point on a slab in our DFT code, with a search for lower electronic states, 3 runs (108 to 113 atoms): 44 to 733 s each on 16 vCPUs (AMD EPYC, Intel Xeon).", "r²SCAN+rVV10 single point on a slab in our DFT code, with a search for lower electronic states, 2 runs (108 to 113 atoms): 206 to 320 s each on 16 vCPUs (AMD EPYC, Intel Xeon).", "optB88-vdW single point on a slab in our DFT code, with a search for lower electronic states, 2 runs (108 to 113 atoms): 99 to 107 s each on 16 vCPUs (AMD EPYC, Intel Xeon).", "RPBE single point on a slab in our DFT code, with a search for lower electronic states, 2 runs (108 to 113 atoms): 61 to 90 s each on 16 vCPUs (AMD EPYC, Intel Xeon).", "rev-vdW-DF2 relaxation of a held top in our DFT code, with the learned potential PET-MAD choosing the steps (113 atoms): 190 s on 16 vCPUs (AMD EPYC).", "rev-vdW-DF2 force constants of an adsorbate by finite differences in our DFT code (113 atoms): 1,193 s on 16 vCPUs (Intel Xeon)."]}